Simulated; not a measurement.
{"formula": "EuAmZrTiO6", "space_group": "F-43m", "property": "orbital make-up of the electronic states", "method": {"name": "r²SCAN+U (U = 1.4 eV on Ti), with Löwdin's projections of the states", "program": "our DFT code", "known_error": "In our tests on eleven compounds of Cr to Ni, VASP's U, which acts on other orbitals than our DFT code's, gave the d states 1 to 9 points more of the valence edge, in one made the lowest empty state another band's, and moved the d states' centre up by up to 0.4 eV and the anion's p down by up to 0.6 in the five where those were compared, while another choice of orbitals often changes a share by 10 to 60% of itself."}, "notes": ["Our DFT code projects the states on free atoms' orbitals, made orthogonal by Löwdin's method, and our own script averages over energy, so counts and shares are approximate.", "A shell's centre is the mean energy of the middle 80% of its filled states, over all its element's atoms, and its marks are the means around their 10% and 90% points. Its count includes its share of the bonds, so a formally empty shell has one too.", "What a shell has below the lowest energy that is counted, as in the 2s bands of N, O and F, is left out, so its count can be short.", "Energies are from the Fermi level, and states are counted down to −12 eV. A shell may have gaps between its marks, so its centre is a mean and needn't be a level. Weight in a distant band can pull a mark far out, and the centre too.", "The U lowers the filled states of the shell that it acts on and raises the empty ones, so these figures depend on its size.", "In reality the 5f states of Am are much changed by spin–orbit coupling and by correlation, which are left out, so their figures are only a rough guide.", "Densities of states are of both spins, and are converged to about 5%, except beside narrow peaks and in dips. Those at the Fermi level are averaged over about 0.1 eV, so beside a steep edge they take in its tail.", "Most metals' empty p shells aren't projected on, so their neighbours' counts and shares take in part of that weight.", "The d shells of Eu and Am are wide enough to take in part of the neighbours' states, so their weight in the filled states and at the Fermi level can be too high.", "These states are calculated without spin–orbit coupling, which would split Eu 4f.", "The remaining notes are on the crystal's structure and ground state.", "Nearly all the compounds of Am from which the hull is built are copies of like elements' compounds, so a missing competing phase is likelier than usual.", "r²SCAN can make the volume of a compound of divalent Eu 5% too small.", "A partly filled 5f shell has several states in r²SCAN, and a calculation can end in one that is up to 0.1 eV per atom above the lowest, with another gap and another ranking of the magnetic orders. In our tests against measurement, r²SCAN bound trivalent americium too weakly, by about 0.8 eV for each Am atom, and tetravalent by 0.4. So it can make americium divalent where it really isn't.", "The ground state's moments on americium are the spins alone, without the orbital moments that spin–orbit coupling brings. In trivalent americium, the usual kind, the orbital moment cancels the spin, so americium may really have no moment.", "r²SCAN+U can choose the wrong magnetic order, or give one to a crystal that really has none."], "caution": "The crystal's structure or ground state is in some doubt; see the notes after the results.", "structure": {"cell": {"a": 8.047}, "sites": [["Eu", "4a", 0, 0, 0], ["Am", "4b", 0.5, 0.5, 0.5], ["Zr", "4c", 0.25, 0.25, 0.25], ["Ti", "4d", 0.75, 0.75, 0.75], ["O", "24g", 0.507, 0.25, 0.25]], "relaxed_in": "r²SCAN+U (U = 1.4 eV on Ti)", "starting_structure": "a guess, made by putting other elements into another crystal's structure, with its cell estimated from like compounds, by learned potentials and a fit to DFT's volumes"}, "values": {"filled_shells": {"Eu 5d": {"electrons_per_atom": 0.8, "centre_eV": -5.49, "lower_mark_eV": -7.0, "upper_mark_eV": -3.6}, "Eu 4f": {"electrons_per_atom": 6.9, "centre_eV": -0.17, "lower_mark_eV": -0.3, "upper_mark_eV": -0.1}, "Am 6d": {"electrons_per_atom": 0.8, "centre_eV": -5.57, "lower_mark_eV": -7.0, "upper_mark_eV": -3.6}, "Am 5f": {"electrons_per_atom": 6.8, "centre_eV": -0.31, "lower_mark_eV": -0.6, "upper_mark_eV": -0.1}, "Zr 4d": {"electrons_per_atom": 1.8, "centre_eV": -6.3, "lower_mark_eV": -7.3, "upper_mark_eV": -4.0}, "Ti 3d": {"electrons_per_atom": 1.9, "centre_eV": -6.13, "lower_mark_eV": -7.2, "upper_mark_eV": -2.5}, "O 2p": {"electrons_per_atom": 4.9, "centre_eV": -5.26, "lower_mark_eV": -7.0, "upper_mark_eV": -3.8}}, "states_at_the_fermi_level_per_eV_per_atom": null, "mean_states_per_eV_per_atom_in_ranges_from_the_fermi_level": {"−1.5 to 0 eV": 0.93, "−0.3 to 0 eV": 3.05, "0 to 0.3 eV": 0.044, "0 to 1.5 eV": 0.36}, "shares_at_the_fermi_level_percent": {"Eu 4f": 63, "Am 5f": 32, "O 2p": 3, "Ti 3d": 1}, "states_at_the_fermi_level_per_eV_per_atom_of_its_element": null}, "ground_state": {"method": "r²SCAN+U", "program": "our DFT code", "energy_above_hull_meV_per_atom": 62, "magnetic_order": "ferromagnetic"}, "notes_on_the_results": {"notes": ["No value is given for the states at the Fermi level, since the states vary too steeply with energy there for an average to describe them.", "Within 1.5 eV of the Fermi level the density of states, per eV and atom and averaged over about 0.1 eV, is highest (4.03) at −0.20 eV. It stays above half of that from −0.42 to −0.08 eV. Unaveraged, it is under 0.002, as in a gap or a very light band, from about −3.24 to −0.64 eV.", "The remaining notes are on the crystal's structure and ground state.", "The electrons with a U may settle in several states, and this is the lowest that a search found in this cell.", "r²SCAN puts europium's filled 4f states too high, which often closes a gap, and then makes its magnetic order unreliable. In that functional the crystal's electrons nearly fill whole bands, so the real one may well be a semiconductor. r²SCAN puts the filled 5f levels of americium too high and the empty ones too low, which can close a gap, and then makes its magnetic order unreliable."]}, "run_times": {"this_property": ["Our DFT code, r²SCAN+U single point with density of states (10 atoms, 8×8×8 k-mesh, 14×14×14 k-mesh for the density of states, spin-polarised): 52 s on 16 vCPUs (Intel Xeon)."]}}